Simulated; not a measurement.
{"formula": "Zn2SeS", "space_group": "R3m", "property": "point defect", "of": {"defect": "Se on Zn's site", "site": ["Zn", "3a", 0, 0, 0]}, "method": {"name": "DD-RSH-CAM supercell at one k-point, with the atoms held where r²SCAN left them after a search in PBEsol, and corrected for its size", "program": "VASP 6.6.1, with our DFT code for the band gap and the permittivities, and pydefect 0.10.1 for the correction", "known_error": "This sort of defect wasn't checked systematically, but donors' levels deeper than 0.1 eV were 0.4 eV from measured ones on average, and anion vacancies' 0.2 eV."}, "notes": ["Only the nearest neighbours are listed, so longer bonds may be left out.", "The remaining notes are on the crystal's structure and ground state.", "The gap in r²SCAN is typically 20 to 30% too narrow, by our tests."], "caution": "Some of these results are doubtful; see the notes after them.", "values": {"host_band_gap_eV": 3.23, "stable_charges": [2, 1, 0, -2], "further_charges_may_be_stable": true, "transition_levels": [{"charges": "+2/+1", "above_valence_band_eV": 0.55, "below_conduction_band_eV": 2.69}, {"charges": "+1/0", "above_valence_band_eV": 0.99, "below_conduction_band_eV": 2.25}, {"charges": "0/-2", "above_valence_band_eV": 2.21, "below_conduction_band_eV": 1.03}]}, "structure": {"cell": {"a": 3.908, "c": 19.163}, "sites": [["Zn", "3a", 0, 0, 0], ["Zn", "3a", 0, 0, 0.4926], ["Se", "3a", 0, 0, 0.6207], ["S", "3a", 0, 0, 0.1216]], "relaxed_in": "r²SCAN", "starting_structure": "a calculated one from the Materials Project"}, "ground_state": {"method": "r²SCAN", "program": "our DFT code", "energy_above_hull_meV_per_atom": 13, "magnetic_order": "none"}, "notes_on_the_results": {"notes": ["Charges from +4 to −2 were calculated, in a supercell of 48 atoms whose images lie 10.3 Å apart. There, at one mean-value k-point, away from Γ, VASP relaxed 28 defect structures with PBEsol, and then, with r²SCAN, the best at each charge that the defect held. A relaxation stops, often at its first step in the second functional, once it is predicted to gain under 4 meV more in the first or 8 meV in the second, and that gain is counted. One that runs out of steps may have up to 50 meV left. The size correction (after Kumagai and Oba) uses a static permittivity of 9.0 to 9.1 by axis. Of two sites it is on the one that is lowest at a charge of +4, by 0.64 eV in PBEsol. Its other charges were started only there, and on another site its levels may differ.", "VASP then ran DD-RSH-CAM on five of the defect's structures and on the perfect cell, with the atoms held. Those are the states that were stable in r²SCAN or might become so, and the hybrid hasn't tested any other charge. The valence-band top is the perfect cell's highest level, moved by r²SCAN's step from its k-point to the true top, and the gap of 3.2 eV is DD-RSH-CAM's by our DFT code. DD-RSH-CAM's share of exact exchange falls from 100% at short range to 17% at long range, which is the inverse of the crystal's electronic permittivity, and is half way between at 0.4 Å.", "As the Fermi level rises through the gap, the defect's charge goes from +2 to +1, then 0, then −2. (+2/+1) lies 0.55 eV above the valence-band top and 2.69 eV below the conduction-band bottom. (+1/0) lies 0.99 eV above the valence-band top and 2.25 eV below the conduction-band bottom. (0/−2) lies 2.21 eV above the valence-band top and 1.03 eV below the conduction-band bottom. It takes more than one electron at once, but there the charge −1 lies 0.04 eV higher, so near that a negative U isn't shown.", "Counting from the valence-band top, the study from r²SCAN's energies, in HSE06's gap of 2.6 eV, has (+2/+1) at 0.29 eV; (+1/0) at 0.67 eV; (0/−2) at 1.83 eV. That puts (+2/+1) 2.32 eV, (+1/0) 1.95 eV and (0/−2) 0.78 eV below HSE06's conduction-band bottom.", "At a charge of +2, it has 3 Se at 2.51 Å and 1 S at 2.64 Å, where Zn had 1 S at 2.33 Å and 3 Se at 2.42 Å. At a charge of +1, with one unpaired electron and 88% of the atoms' spin on two Se, it has 3 Se at 2.49 to 2.97 Å and 1 S at 2.55 Å, where Zn had 1 S at 2.33 Å and 3 Se at 2.42 Å, and lies 0.6 Å off the site. At a charge of 0, it has 3 Se at 2.52 to 2.57 Å, where Zn had 1 S at 2.33 Å and 3 Se at 2.42 Å (of which 1 S is now 3.31 Å away), and lies 0.9 Å off the site. At a charge of −2, it has 1 S at 2.26 Å and 2 Zn at 2.45 to 2.51 Å, where Zn had 1 S at 2.33 Å and 3 Se at 2.42 Å (of which 3 Se are now 2.97 to 3.46 Å away), and lies 1.7 Å off the site, and one S atom has moved 1.3 Å away from the defect's site.", "Another form of this crystal is 3 meV per atom lower, so this one may be unstable to a distortion that this supercell can't hold."]}, "run_times": {"this_property": ["Our DFT code, r²SCAN DFPT permittivity and Born charges with their ground state (4 atoms, 196 k-points, further k-points of its own for the field's response): 28 s on 4 vCPUs (AMD EPYC).", "Our DFT code, RPA@r²SCAN dielectric matrix at one q-point with its ground state (4 atoms, 4 k-points, 758 empty bands, 150 eV screening cutoff): 7 s on 4 vCPUs (AMD EPYC).", "Our DFT code, DD-RSH-CAM single point (4 atoms, 108 k-points): 15 s on 16 vCPUs (AMD EPYC).", "Our DFT code, r²SCAN single point (4 atoms, 108 k-points): 5 s on 4 vCPUs (AMD EPYC).", "Our DFT code, HSE06 single point (4 atoms, 108 k-points): 12 s on 16 vCPUs (AMD EPYC).", "Our DFT code, r²SCAN single point with band energies (4 atoms, 256 k-points, bands at 4 k-points): 6 s on 4 vCPUs (AMD EPYC).", "Our DFT code, r²SCAN DFPT Γ-point phonons, permittivity and Born charges with their ground state (4 atoms, 196 k-points, further k-points of its own for the field's response): 41 s on 4 vCPUs (AMD EPYC).", "pydefect, finite-size charge corrections, 30 runs: 2 to 3 s each on 4 vCPUs (AMD EPYC), summing to 73 s.", "Its runs, timed or not, include those on the perfect crystal, and the semilocal search for the defect's structures."]}}